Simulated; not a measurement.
{"title": "Ligand's removal by a hydrogen atom, on AlN(10-10), with one NH₂ on each top Al and one H on each top N: first AlMe₃ monomer binds at N–H and loses Me as CH₄; and in this step an H atom takes the grafted group's Me, as CH₄", "sort": "ligand's removal by a hydrogen atom", "process": "Steps of this sort occur in a plasma's half-cycle of atomic layer deposition. These molecules and this surface are one of many combinations that were calculated for comparison, and need not be a working process.", "equation": "N–AlMe₂* + H → N–AlMe* + CH₄", "notation": "A star marks what is bound to the surface. The atoms before a grafted atom count the surface's hydrogens that its ligands have taken, and it may be bonded to more. Me is methyl.", "surface": "AlN(10-10), with one NH₂ on each top Al and one H on each top N, carrying the product of N–H* + AlMe₃ → N–AlMe₂* + CH₄. Its Al atom is bonded to one N and one NH₂ of the face's own", "molecules": ["AlMe₃, trimethylaluminium (TMA)", "H, hydrogen atom", "CH₄, methane"], "series": [{"series": "on several surfaces: first AlMe₃ monomer binds at X–H and loses Me as CH₄; and in this step an H atom takes the grafted group's Me, as CH₄", "what_changes": "the surface", "here": "AlN(10-10), with one NH₂ on each top Al and one H on each top N"}, {"series": "on AlN(10-10), with one NH₂ on each top Al and one H on each top N: first AlL₃ binds at N–H and loses L as HL; and in this step an H atom takes the grafted group's L, as HL", "what_changes": "the ligand L", "here": "Me"}, {"series": "on AlN(10-10), with one NH₂ on each top Al and one H on each top N: first a precursor of Al binds at N–H and loses Me as CH₄; and in this step an H atom takes the grafted group's Me, as CH₄", "what_changes": "the rest of the precursor", "here": "AlMe₃ monomer"}], "method": {"slab": "The slab was cut from the bulk crystal, with 4 bilayers and the same ending on its back. That and the lowest 2 bilayers are held. The best arrangements from annealing with the learned potential PET-MAD-S were at most 0.01 eV lower in DFT. The cell has r²SCAN+rVV10's own lattice constants. For this record DFT relaxed all but the 72 held atoms of the slab's 152 (Al₄₉C₂H₄₁N₆₀), in a periodic cell of 10.56 by 9.95 Å at 118° (0.93 nm²) that is 30 Å high.", "dft": "Plane-wave PAW DFT in our DFT code, with a cutoff of 510 eV (around which the plane waves fade out), the Γ point alone, Gaussian smearing of 0.01 eV and a dipole correction. Each gas is one molecule in a box, at the same cutoff. Structures were converged on r²SCAN+rVV10's own forces, to 0.03 eV/Å unless a doubt says otherwise, by our optimiser, in which a learned potential only chooses the next point. Each energy is then a single point with a search for lower electronic states, magnetic ones included. The values in HSE06-D3(BJ), rev-vdW-DF2, RPBE and ωB97M-V are such single points on r²SCAN+rVV10's structures, and not those methods' own minima or saddles. RPBE has no dispersion term, so can put a state that dispersion binds, as it does a large adsorbed molecule, far too high.", "search": "Paths were searched with the potential PET-MAD (PET-MAD-S 1.6, learned from r²SCAN without spin), with D3(BJ) added. From 2 choices of reacting atoms it relaxed 199 poses with the bonds half made, tried to climb from 16 of them to saddles, and drove the bonds from 20 other starts, and found 23 paths, repeats included. 2 of the lowest paths were then tried in DFT. The record gives one that runs downhill from the gas if there is one, and otherwise the lowest, preferring those without side reactions. Each saddle has a negative curvature in DFT, and was followed down on both sides. A lower path, or another reaction altogether, may exist. Any barrier between the gas and the path's start wasn't searched for in DFT.", "zero_point_terms": "They are harmonic, from the vibrations of 14 atoms at and around the reacting bonds, with all the others held. Each is for r²SCAN+rVV10's own states, and needn't suit a method whose value is between others.", "warnings": "The optimiser's points go through the program's interface for dynamics, which can warn of a trajectory's energy whenever the search jumps to an unrelated structure. A real change of electronic state at a given structure shows against its single point, and is then listed as a doubt."}, "known_errors": ["This sort of step hasn't been checked against measurements. Where 17 of our saddles' energies from the gas were set against experiments, mostly for small molecules on silicon and metals, r²SCAN+rVV10 was off by 0.38 eV on average (70% of their mean size), and too low in 16. On the same structures the error was 0.30 eV (55%) in rev-vdW-DF2, 0.28 eV (51%) in RPBE.", "In 97 random steps of this kind, searched with one potential, a second search with twice the tries found a path more than 0.1 eV lower, or one with no barrier, in 16, where barriers averaged 0.9 eV. Three slower ones hadn't ended, and neither search can find a mechanism that wasn't among its routes.", "On our structures, mostly of non-metals, VASP's single points repeated 133 of r²SCAN+rVV10's barriers to 0.008 eV on average (1% of their mean size), and 159 reaction energies to 0.012 eV (1%). A finer k-mesh moved such values by under 0.01 eV on average (under 1%), and by 0.17 eV at most.", "Energies are electronic ones, extrapolated to no smearing, with no zero-point, thermal or entropy terms and no spin–orbit coupling. They hold for this slab and coverage, and the slab's size wasn't varied for this case."], "reacting_bonds": {"site_and_mechanism": "at the ligand's C", "bonds_to_form": ["H153–C149"], "bonds_to_break": ["Al144–C149"]}, "outcome": "One saddle was found on the path.", "values": [{"quantity": "barrier", "definition": "The energy of the saddle less that of intermediate 1.", "eV": {"r²SCAN+rVV10": 0.91, "HSE06-D3(BJ)": 0.89, "rev-vdW-DF2": 0.8, "RPBE": 0.63, "ωB97M-V": 1.01}, "agreement": "The slab's 4 methods with dispersion span 0.21 eV, or 23% of r²SCAN+rVV10's value.", "zero_point_term_to_add_eV": {"r²SCAN+rVV10": -0.01}}, {"quantity": "saddle's energy from the gas", "definition": "The energy of the saddle less that of the reactants apart. It's negative where the saddle lies below the gas's level.", "eV": {"r²SCAN+rVV10": 0.63, "HSE06-D3(BJ)": 0.76, "rev-vdW-DF2": 0.48, "RPBE": 0.61, "ωB97M-V": 0.97}, "agreement": "The slab's 4 methods with dispersion agree on the sign, and span 0.49 eV, or 78% of r²SCAN+rVV10's value. RPBE, without dispersion, has the same sign as r²SCAN+rVV10.", "zero_point_term_to_add_eV": {"r²SCAN+rVV10": 0.08}}, {"quantity": "reverse barrier", "definition": "The energy of the saddle less that of the path's end.", "eV": {"r²SCAN+rVV10": 2.06, "HSE06-D3(BJ)": 2.11, "rev-vdW-DF2": 2.03, "RPBE": 2.22, "ωB97M-V": 2.1}, "agreement": "The slab's 4 methods with dispersion span 0.08 eV, or 4% of r²SCAN+rVV10's value.", "zero_point_term_to_add_eV": {"r²SCAN+rVV10": -0.18}}, {"quantity": "adsorption energy", "definition": "The energy of intermediate 1 less that of the reactants apart. It's negative where the gas binds, before it reacts. Only places near the reacting sites were searched.", "eV": {"r²SCAN+rVV10": -0.28, "HSE06-D3(BJ)": -0.13, "rev-vdW-DF2": -0.33, "RPBE": -0.02, "ωB97M-V": -0.05}, "agreement": "The slab's 4 methods with dispersion agree on the sign, and span 0.28 eV, or 100% of r²SCAN+rVV10's value.", "zero_point_term_to_add_eV": {"r²SCAN+rVV10": 0.09}}, {"quantity": "reaction energy", "definition": "The energy of the products apart less that of the reactants apart. It's negative where the step releases energy. The surface after was relaxed from this path's end, and may not be in its lowest form.", "eV": {"r²SCAN+rVV10": -1.27, "HSE06-D3(BJ)": -1.18, "rev-vdW-DF2": -1.42, "RPBE": -1.74, "ωB97M-V": -0.96}, "agreement": "The slab's 4 methods with dispersion agree on the sign, and span 0.46 eV, or 36% of r²SCAN+rVV10's value. RPBE, without dispersion, has the same sign as r²SCAN+rVV10.", "zero_point_term_to_add_eV": {"r²SCAN+rVV10": 0.22}}, {"quantity": "reaction energy before anything leaves", "definition": "The energy of the path's end less that of the reactants apart.", "eV": {"r²SCAN+rVV10": -1.43, "HSE06-D3(BJ)": -1.35, "rev-vdW-DF2": -1.55, "RPBE": -1.61, "ωB97M-V": -1.14}, "agreement": "The slab's 4 methods with dispersion agree on the sign, and span 0.41 eV, or 29% of r²SCAN+rVV10's value. RPBE, without dispersion, has the same sign as r²SCAN+rVV10.", "zero_point_term_to_add_eV": {"r²SCAN+rVV10": 0.26}}, {"quantity": "desorption energy of what leaves", "definition": "The energy of the products apart less that of the path's end. It includes the surface's relaxation afterwards, and no barrier to it was searched for.", "eV": {"r²SCAN+rVV10": 0.17, "HSE06-D3(BJ)": 0.17, "rev-vdW-DF2": 0.13, "RPBE": -0.13, "ωB97M-V": 0.17}, "agreement": "The slab's 4 methods with dispersion agree on the sign, and span 0.04 eV, or 24% of r²SCAN+rVV10's value. RPBE, without dispersion, has the opposite sign to r²SCAN+rVV10.", "zero_point_term_to_add_eV": {"r²SCAN+rVV10": -0.04}}], "rate_constants": {"about": "log₁₀ of rates in s⁻¹ over one saddle at one site, by harmonic transition-state theory. Each takes its method's energies, and r²SCAN+rVV10's quantum vibrations of the atoms that the zero-point terms cover, with those under 50 cm⁻¹ raised to that. The spread is that of the methods with dispersion. It isn't the whole error, since tunnelling, other paths, anharmonic motion and the other atoms' entropy are left out. None is given where a barrier is too low for the theory, or from a molecule that the method binds by under 3kT. They haven't been checked against measurements, and aren't rates of growth or etching.", "tables": [{"of": "From the gas over the saddle. It's for a free site and an ideal gas at 1 Torr, and holds while adsorbed molecules mostly desorb again. None is given where they would mostly fill the site.", "rates": [{"celsius": 100, "log10_per_second": {"r²SCAN+rVV10": -3.9, "HSE06-D3(BJ)": -5.6, "rev-vdW-DF2": -1.8, "RPBE": -3.7, "ωB97M-V": -8.4}, "spread_in_decades": 6.6}, {"celsius": 200, "log10_per_second": {"r²SCAN+rVV10": -1.9, "HSE06-D3(BJ)": -3.3, "rev-vdW-DF2": -0.3, "RPBE": -1.7, "ωB97M-V": -5.5}, "spread_in_decades": 5.2}, {"celsius": 300, "log10_per_second": {"r²SCAN+rVV10": -0.6, "HSE06-D3(BJ)": -1.8, "rev-vdW-DF2": 0.7, "RPBE": -0.5, "ωB97M-V": -3.6}, "spread_in_decades": 4.3}, {"celsius": 400, "log10_per_second": {"r²SCAN+rVV10": 0.3, "HSE06-D3(BJ)": -0.7, "rev-vdW-DF2": 1.5, "RPBE": 0.4, "ωB97M-V": -2.2}, "spread_in_decades": 3.7}]}, {"of": "From intermediate 1 over the saddle. The molecule can desorb instead, so this doesn't rank gases by how readily they react.", "rates": [{"celsius": 100, "log10_per_second": {"r²SCAN+rVV10": 1.0, "HSE06-D3(BJ)": null, "rev-vdW-DF2": 2.5, "RPBE": null, "ωB97M-V": null}}, {"celsius": 200, "log10_per_second": {"r²SCAN+rVV10": 3.7, "HSE06-D3(BJ)": null, "rev-vdW-DF2": 4.8, "RPBE": null, "ωB97M-V": null}}, {"celsius": 300, "log10_per_second": {"r²SCAN+rVV10": 5.4, "HSE06-D3(BJ)": null, "rev-vdW-DF2": 6.4, "RPBE": null, "ωB97M-V": null}}, {"celsius": 400, "log10_per_second": {"r²SCAN+rVV10": 6.6, "HSE06-D3(BJ)": null, "rev-vdW-DF2": 7.4, "RPBE": null, "ωB97M-V": null}}]}, {"of": "Backwards from the path's end over the saddle. The molecule can desorb instead, so this doesn't rank gases by how readily they react.", "rates": [{"celsius": 100, "log10_per_second": {"r²SCAN+rVV10": -14.1, "HSE06-D3(BJ)": -14.8, "rev-vdW-DF2": -13.7, "RPBE": null, "ωB97M-V": -14.7}, "spread_in_decades": 1.1}, {"celsius": 200, "log10_per_second": {"r²SCAN+rVV10": -8.8, "HSE06-D3(BJ)": -9.3, "rev-vdW-DF2": null, "RPBE": null, "ωB97M-V": -9.2}}]}]}, "notes": ["Where two minima follow each other on the path, the saddle between them wasn't located. They can differ in conformation or in bonding.", "A separate search over sites and conformers found no product of this equation alone that lies more than 0.05 eV below this path's.", "In the potential, 4 of the 23 paths that were found reached the product with no saddle."], "states": {"about": "All of these are r²SCAN+rVV10's, unless a key names another method. An atom's number is its place in the cell, and a bonded neighbour is any atom within about 1.3 times the sum of the covalent radii, which at a saddle can be a mere contact. Energies count from the surface before the step, with any arriving gas far away. An imaginary wavenumber is from DFT's curvature along a direction that the optimiser's model gave, so its size is a lower limit. Stiff vibrations are the harmonic ones above 1300 cm⁻¹, of the atoms around the reacting bonds alone. Atoms' moments are Hirshfeld's. A slab's gap and edges are those of the whole thin slab at its k-points, surface states and underside included, so they aren't the material's own. Where a molecule has no bound empty level, its LUMO is a state of its box. The dipole is the whole cell's, and is positive where its positive end is on top.", "in_order": [{"state": "the surface before the step", "is": "a minimum", "lengths_Å": {"Al144–C149": 2.0}, "bonded_neighbours_Å": {"Al144": "N94 1.94, N103 1.95, C149 2.00, C145 2.00", "C149": "H151 1.09, H150 1.10, H152 1.10, Al144 2.00"}, "bader_charges_e": {"Al144": 2.44, "C149": -0.67}, "gap_eV": {"r²SCAN+rVV10": 4.18, "HSE06-D3(BJ)": 4.95}, "band_edges_from_the_vacuum_eV": {"r²SCAN+rVV10": {"highest_filled": -5.53, "lowest_empty": -1.35}, "HSE06-D3(BJ)": {"highest_filled": -6.18, "lowest_empty": -1.23}}, "dipole_e_Å": -0.13}, {"state": "the arriving gas", "is": "an atom of H", "bonded_neighbours_Å": {"H153": "none"}, "bader_charges_e": {"H153": 0.0}, "moments_muB": {"molecule": 1.0, "H153": 1.0}}, {"state": "the path's start", "is": "a minimum", "energy_eV": -0.07, "lengths_Å": {"H153–C149": 2.67, "Al144–C149": 2.0}}, {"state": "intermediate 1", "is": "a minimum", "energy_eV": -0.28, "lengths_Å": {"H153–C149": 3.83, "Al144–C149": 1.99}, "bonded_neighbours_Å": {"Al144": "N94 1.95, N103 1.95, C149 1.99, C145 2.00", "C149": "H151 1.09, H150 1.10, H152 1.10, Al144 1.99", "H153": "none"}, "bader_charges_e": {"Al144": 2.44, "C149": -0.68, "H153": -0.14}, "moments_muB": {"cell": 1.0, "H153": 0.54, "N100": 0.22}, "gap_eV": {"r²SCAN+rVV10": 2.51, "HSE06-D3(BJ)": 3.2}, "dipole_e_Å": -0.24}, {"state": "the saddle", "is": "a saddle", "energy_eV": 0.63, "lengths_Å": {"H153–C149": 1.53, "Al144–C149": 2.29}, "angles_deg": {"Al144–C149–H153": 167}, "imaginary_wavenumber_per_cm": 1163, "bonded_neighbours_Å": {"Al144": "N94 1.94, N103 1.96, C145 1.99, C149 2.29", "C149": "H151 1.08, H150 1.08, H152 1.08, Al144 2.29", "H153": "none"}, "bader_charges_e": {"Al144": 2.27, "C149": -0.54, "H153": -0.16}, "moments_muB": {"cell": 1.0, "H153": 0.45, "Al144": 0.2}, "gap_eV": {"r²SCAN+rVV10": 1.24, "HSE06-D3(BJ)": 1.56}, "dipole_e_Å": -0.42}, {"state": "the path's end", "is": "a minimum", "energy_eV": -1.43, "lengths_Å": {"H153–C149": 1.09, "Al144–C149": 4.99}, "bonded_neighbours_Å": {"Al144": "N94 1.93, N103 1.96, C145 1.99", "C149": "H150 1.09, H152 1.09, H153 1.09, H151 1.09", "H153": "C149 1.09"}, "bader_charges_e": {"Al144": 1.75, "C149": 0.0, "H153": -0.01}, "moments_muB": {"cell": 1.0, "Al144": 0.53}, "gap_eV": {"r²SCAN+rVV10": 1.74, "HSE06-D3(BJ)": 2.11}, "dipole_e_Å": -0.1}, {"state": "the surface after the step", "is": "a minimum", "stiff_vibrations_per_cm": [1444, 1472, 1493, 2989, 3050, 3059, 3314, 3404], "bonded_neighbours_Å": {"Al144": "N94 1.93, N103 1.96, C145 1.99"}, "bader_charges_e": {"Al144": 1.75}, "moments_muB": {"cell": 1.0, "Al144": 0.53}, "gap_eV": {"r²SCAN+rVV10": 1.74, "HSE06-D3(BJ)": 2.1}, "band_edges_from_the_vacuum_eV": {"r²SCAN+rVV10": {"highest_filled": -3.49, "lowest_empty": -1.76}, "HSE06-D3(BJ)": {"highest_filled": -3.71, "lowest_empty": -1.61}}, "dipole_e_Å": -0.13}, {"state": "the leaving gas", "is": "a molecule of CH₄", "lengths_Å": {"H153–C149": 1.09}, "bonded_neighbours_Å": {"C149": "H153 1.09, H152 1.09, H151 1.09, H150 1.09", "H153": "C149 1.09"}, "bader_charges_e": {"C149": 0.02, "H153": -0.01}, "homo_lumo_gap_eV": {"r²SCAN+rVV10": 9.74, "HSE06-D3(BJ)": 10.18}}]}, "structures": {"about": "Positions in Å of the reacting groups and the atoms that hold them, with the vacuum along +z. The slab is periodic in its plane, so two bonded atoms may be printed a cell apart. The minima and saddles are r²SCAN+rVV10's.", "the path's start": "N94 2.04 6.06 17.58; N103 0.92 8.26 19.27; Al144 1.83 6.54 19.45; C145 0.67 5.41 20.62; C149 3.41 6.94 20.61; H150 3.69 6.02 21.15; H151 4.34 7.35 20.22; H152 3.05 7.64 21.37; H153 5.41 7.74 22.19", "the saddle": "N94 2.04 6.06 17.55; N103 0.96 8.27 19.27; Al144 1.89 6.56 19.42; C145 0.76 5.46 20.65; C149 3.60 7.02 20.88; H150 3.56 6.00 21.22; H151 4.43 7.33 20.26; H152 2.93 7.76 21.30; H153 4.49 7.31 22.08", "the path's end": "N94 2.04 6.06 17.54; N103 0.93 8.27 19.26; Al144 1.94 6.60 19.39; C145 0.92 5.51 20.71; C149 6.08 8.30 21.61; H150 6.01 7.28 21.98; H151 5.95 8.30 20.53; H152 5.30 8.90 22.07; H153 7.05 8.72 21.86"}, "run_times": ["search for the lowest product with the learned potential PET-MAD and D3(BJ), 2 runs (153 to 157 atoms): 572 to 622 s each on 16 vCPUs (AMD EPYC).", "first guesses at the step's saddles with the learned potential PET-MAD and D3(BJ) (157 atoms): 606 s on 16 vCPUs (AMD EPYC).", "relaxations with a learned potential, and not DFT (152 atoms): 60 s on one shared H100.", "checks of the proposed structures with the learned potential PET-MAD and D3(BJ) (157 atoms): 57 s on 8 vCPUs (AMD EPYC).", "r²SCAN+rVV10 relaxation in our DFT code, with the learned potential PET-MAD choosing the steps, 13 runs (144 to 153 atoms): 26 to 401 s each on 16 vCPUs (AMD EPYC, Intel Xeon, Intel Xeon 6975P-C).", "r²SCAN+rVV10 single point in our DFT code, with a search for lower electronic states, 17 runs (144 to 153 atoms): 31 to 186 s each on 16 vCPUs (AMD EPYC, AMD EPYC 9755, Intel Xeon, Intel Xeon 6975P-C).", "r²SCAN+rVV10 relaxation of a molecule in our DFT code, with the learned potential PET-MAD choosing the steps, 4 runs (1 to 13 atoms): 20 to 42 s each on 8 vCPUs (AMD EPYC, AMD EPYC 9755).", "r²SCAN+rVV10 single point of a molecule in our DFT code, with a search for lower electronic states, 4 runs (1 to 13 atoms): 25 to 49 s each on 8 vCPUs (AMD EPYC, AMD EPYC 9755).", "search for the step's paths with the learned potential PET-MAD and D3(BJ) (153 atoms): 3,563 s on 16 vCPUs (AMD EPYC).", "r²SCAN+rVV10 search for saddles and their ends in our DFT code, with the learned potential PET-MAD choosing the steps (153 atoms): 9,152 s on 16 vCPUs (Intel Xeon 6975P-C).", "rev-vdW-DF2 single point of a molecule in our DFT code, with a search for lower electronic states, 2 runs (1 to 5 atoms): 10 to 37 s each on 8 vCPUs (AMD EPYC, Intel Xeon).", "RPBE single point of a molecule in our DFT code, with a search for lower electronic states, 2 runs (1 to 5 atoms): 7 to 18 s each on 8 vCPUs (AMD EPYC, Intel Xeon).", "HSE06-D3(BJ) single point of a molecule in our DFT code, with a search for lower electronic states, 2 runs (1 to 5 atoms): 8 to 49 s each on 8 vCPUs (AMD EPYC, Intel Xeon).", "ωB97M-V single point of a molecule in our DFT code, with a search for lower electronic states, 2 runs (1 to 5 atoms): 18 to 116 s each on 8 vCPUs (AMD EPYC, Intel Xeon).", "rev-vdW-DF2 single point in our DFT code, with a search for lower electronic states (152 atoms): 37 s on 16 vCPUs (AMD EPYC).", "RPBE single point in our DFT code, with a search for lower electronic states (152 atoms): 24 s on 16 vCPUs (AMD EPYC).", "HSE06-D3(BJ) single point in our DFT code, with a search for lower electronic states (152 atoms): 15 s on one H200.", "ωB97M-V single point in our DFT code, with a search for lower electronic states (152 atoms): 22 s on one H200.", "rev-vdW-DF2 single points on 4 structures in our DFT code, with a search for lower electronic states (153 atoms): 284 s on 16 vCPUs (Intel Xeon).", "RPBE single points on 4 structures in our DFT code, with a search for lower electronic states (153 atoms): 158 s on 16 vCPUs (Intel Xeon).", "HSE06-D3(BJ) single points on 4 structures in our DFT code, with a search for lower electronic states (153 atoms): 510 s on 16 vCPUs (AMD EPYC).", "ωB97M-V single points on 4 structures in our DFT code, with a search for lower electronic states (153 atoms): 2,671 s on 16 vCPUs (AMD EPYC).", "r²SCAN+rVV10 force constants by finite differences in our DFT code, 5 runs (148 to 153 atoms): 678 to 1,590 s each on 16 vCPUs (AMD EPYC, Intel Xeon).", "r²SCAN+rVV10 force constants by finite differences in our DFT code, 2 runs (1 to 5 atoms): 24 to 210 s each on 8 vCPUs (AMD EPYC, Intel Xeon)."]}